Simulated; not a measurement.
{"series": "Reduction of M(VI) with 2 × chloride, at a net charge of −1, to M(V), with no proton", "what_changes": "the element M", "about": "These values are gathered from the members' own records, and the series may have further members that aren't given here. A pair of members is compared in the methods that have both. The methods disagree on it if two put it in opposite orders, each by more than any stated margin, and it's otherwise too close to tell if one is within that margin. Signs are counted likewise. A percentage is null where the mean size is within the margin. Agreement between methods doesn't show that they're right.", "quantities": [{"quantity": "standard potential against the hydrogen electrode, in V, with 12 outer waters", "methods_and_checks": ["Single points in def2-TZVPD and SMD water, with any CCSD(T) in a local approximation (DLPNO) and near its basis limit, on B3LYP-D4's structures and vibrations of the lowest forms that a learned potential proposed, at 25 °C. Any CCSD(T) has ωB97M-V's outer waters. All methods share their arrangements, which scatter by about 6 kJ/mol a solute, so small differences between members may be chance. Against 76 potentials that were measured, or follow from measured constants, ωB97M-V's values with 12 outer waters were 0.20 V off on average (34% of their mean size), with a mean error of +0.12. The other methods' average misses were: PBE0-D3(BJ) 0.19, r²SCAN-D4 0.31, CCSD(T) 0.08 (on 12). Between like-charged cases that differ only in the ion or the ligand, the 104 changes were off by 35% of their measured mean size, and 96% of the 83 of 0.2 V or more had the right sign. Within one oxidation state, the 46 changes were off by 14% of their measured mean size, and 100% of the 35 of 0.2 V or more had the right sign. The check of ωB97M-V, whose marks were 0.3 V, 50% and 85%, was passed."], "members": [{"member": "Mo", "note": "[MoO₂Cl₂(OH)(H₂O)]⁻ + e⁻ ⇌ [MoOCl₂(OH)₃]²⁻.", "ωB97M-V": 0.15, "PBE0-D3(BJ)": 0.04, "r²SCAN-D4": -0.26}, {"member": "W", "note": "[WO₂Cl₂(OH)(H₂O)]⁻ + e⁻ ⇌ [WOCl₂(OH)₃]²⁻.", "ωB97M-V": -0.5, "PBE0-D3(BJ)": -0.54, "r²SCAN-D4": -0.73}], "agreement": {"margin": 0.05, "all methods": {"on_each_member's_sign": {"agree": 1, "disagree": 1}, "on_each_pair's_order": {"agree": 1, "disagree": 0}}, "PBE0-D3(BJ) against ωB97M-V": {"on_each_member's_sign": {"agree": 1, "disagree": 0, "too_close_to_tell": 1}, "on_each_pair's_order": {"agree": 1, "disagree": 0}, "mean_difference": -0.075, "mean_absolute_difference_as_percent_of_the_mean_size": 23.1, "mean_absolute_difference_in_changes_between_members_as_percent_of_their_mean_size": 10.8}, "r²SCAN-D4 against ωB97M-V": {"on_each_member's_sign": {"agree": 1, "disagree": 1}, "on_each_pair's_order": {"agree": 1, "disagree": 0}, "mean_difference": -0.32, "mean_absolute_difference_as_percent_of_the_mean_size": 98.5, "mean_absolute_difference_in_changes_between_members_as_percent_of_their_mean_size": 27.7}}}, {"quantity": "standard potential against the hydrogen electrode, in V, with no outer waters", "methods_and_checks": ["Single points in def2-TZVPD and SMD water, with any CCSD(T) in a local approximation (DLPNO) and near its basis limit, on B3LYP-D4's structures and vibrations of the lowest forms that a learned potential proposed, at 25 °C. Each species' form was chosen by ωB97M-V, allowing for outer waters, and so needn't be its lowest without them, or in another method. Against 76 potentials that were measured, or follow from measured constants, ωB97M-V's values with no outer waters were 0.47 V off on average (83% of their mean size), with a mean error of +0.43. The other methods' average misses were: PBE0-D3(BJ) 0.36, r²SCAN-D4 0.27, LC-ωPBE-D3(BJ) 0.44, CCSD(T) 0.29 (on 12). Between like-charged cases that differ only in the ion or the ligand, the 104 changes were off by 29% of their measured mean size, and 99% of the 83 of 0.2 V or more had the right sign. Within one oxidation state, the 46 changes were off by 18% of their measured mean size, and 100% of the 35 of 0.2 V or more had the right sign. The check of ωB97M-V, whose marks were 0.3 V, 50% and 85%, was missed."], "members": [{"member": "Mo", "note": "[MoO₂Cl₂(OH)(H₂O)]⁻ + e⁻ ⇌ [MoOCl₂(OH)₃]²⁻.", "ωB97M-V": -0.18, "PBE0-D3(BJ)": -0.47, "r²SCAN-D4": -0.71, "LC-ωPBE-D3(BJ)": -0.28}, {"member": "W", "note": "[WO₂Cl₂(OH)(H₂O)]⁻ + e⁻ ⇌ [WOCl₂(OH)₃]²⁻.", "ωB97M-V": -0.63, "PBE0-D3(BJ)": -0.91, "r²SCAN-D4": -1.09, "LC-ωPBE-D3(BJ)": -0.72}], "agreement": {"margin": 0.05, "all methods": {"on_each_member's_sign": {"agree": 2, "disagree": 0}, "on_each_pair's_order": {"agree": 1, "disagree": 0}}, "PBE0-D3(BJ) against ωB97M-V": {"on_each_member's_sign": {"agree": 2, "disagree": 0}, "on_each_pair's_order": {"agree": 1, "disagree": 0}, "mean_difference": -0.285, "mean_absolute_difference_as_percent_of_the_mean_size": 70.4, "mean_absolute_difference_in_changes_between_members_as_percent_of_their_mean_size": 2.2}, "r²SCAN-D4 against ωB97M-V": {"on_each_member's_sign": {"agree": 2, "disagree": 0}, "on_each_pair's_order": {"agree": 1, "disagree": 0}, "mean_difference": -0.495, "mean_absolute_difference_as_percent_of_the_mean_size": 122.2, "mean_absolute_difference_in_changes_between_members_as_percent_of_their_mean_size": 15.6}, "LC-ωPBE-D3(BJ) against ωB97M-V": {"on_each_member's_sign": {"agree": 2, "disagree": 0}, "on_each_pair's_order": {"agree": 1, "disagree": 0}, "mean_difference": -0.095, "mean_absolute_difference_as_percent_of_the_mean_size": 23.5, "mean_absolute_difference_in_changes_between_members_as_percent_of_their_mean_size": 2.2}}}]}